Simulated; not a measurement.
{"formula": "VCrNi6", "space_group": "Amm2", "property": "magnetic ground state among collinear orders", "method": {"name": "r²SCAN", "program": "dft", "known_error": "On metals of V to Ni other than oxides and halides in our tests, it told rightly whether a magnet has a net moment or is an antiferromagnet in 82 of 96, made strong magnets' net moments 14% too large on average, and gave moments to 13 of 22 that have no magnetic order. Its competing phases and elements may have used any of our builds. Put on one zero, their energies agreed within 0.13 meV per atom in nine of ten, but about one magnetic run in fifty ended in another state."}, "notes": ["The moments are spins alone, and a site's is that within a sphere whose radius is about 0.4 of its atom's shortest bond.", "A label such as Ni1 counts that element's sites, in the structure's order.", "Moments that are too large can reverse the polarisation's sign, as they do in iron.", "r²SCAN puts the magnetic metals Cr, Fe and Co too low in energy beside many of their compounds, so one that has been made can seem unstable, most of all where that element is among its competing phases.", "In our tests r²SCAN made most magnetic metals' net moments too large, a few by over half. A weak moment can be several times too large, and even a large one may not be real."], "caution": "Some of these results are doubtful; see the notes after them.", "structure": {"cell": {"a": 3.494, "b": 7.108, "c": 7.12}, "sites": [["V", "2a", 0, 0, 0], ["Cr", "2b", 0.5, 0, 0.2716], ["Ni", "2a", 0, 0, 0.5166], ["Ni", "2b", 0.5, 0, 0.7647], ["Ni", "4d", 0, 0.2499, 0.2611], ["Ni", "4e", 0.5, 0.2467, 0.0147]], "relaxed_in": "r²SCAN", "starting_structure": "a calculated one from the Alexandria database"}, "values": {"magnetic_order": "ferrimagnetic", "kind_of_order_is_decided_in_this_method": true, "net_moment_μB_per_formula_unit": 4.89, "magnetisation_T": 0.64, "site_moments_μB": {"V": -0.31, "Cr": 2.52, "Ni1": 0.65, "Ni2": 0.44, "Ni3": 0.4, "Ni4": 0.45}, "spin_polarisation_at_fermi_level_percent": -17, "list_of_orders": [{"order": "parallel spins on Cr with V opposed", "energy_meV_per_magnetic_atom": 0}, {"order": "spins opposed in half of the Cr–Cr pairs at 3.49 Å and none at 5.03 Å", "energy_meV_per_magnetic_atom": 23}, {"order": "spins opposed in none of the Cr–Cr pairs at 3.49 Å and half at 5.03 Å", "energy_meV_per_magnetic_atom": 38}, {"order": "spins opposed in all of the Cr–Cr pairs at 3.49 Å and none at 5.03 Å", "energy_meV_per_magnetic_atom": 44}]}, "ground_state": {"method": "r²SCAN", "program": "dft", "energy_above_hull_meV_per_atom": 74}, "notes_on_the_results": {"notes": ["By their coarse meshes of k-points, the list's energies can be several meV off.", "The polarisation is averaged over about 0.1 eV, and is negative since it favours the minority spin.", "This is the lowest state found from ten collinear starts. The list's distances and energies, per magnetic atom, are from rougher runs with fewer k-points, on the structure relaxed from parallel spins. With the two compared states relaxed and with the full k-points, the best other state of short period whose large spins aren't parallel (spins opposed in none of the pairs at 3.49 Å and half at 5.03 Å) lies 36 meV per magnetic atom higher. An order that turns over less often, as with two layers up and two down, or unevenly, as with one spin in four, lies closer to parallel spins, at +21 meV per magnetic atom with the full k-points, but isn't counted as the best other state. The list leaves out further states, from +45 up. The atoms that count as magnetic here are all of the Cr and 1/6 of the Ni."]}}